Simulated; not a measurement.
{"series": "Ions by the loss of H from SiHFIₙ, in the gas", "what_changes": "the number of I ligands, n", "about": "These values are gathered from the members' own records, and the series may have further members that aren't given here. A pair of members is compared in the methods that have both. The methods disagree on it if two put it in opposite orders, each by more than any stated margin, and it's otherwise too close to tell if one is within that margin. Signs are counted likewise. A percentage is null where the mean size is within the margin. Agreement between methods doesn't show that they're right.", "quantities": [{"quantity": "the threshold at 0 K of dissociative attachment, with the electron on what is lost, in eV", "methods_and_checks": ["A threshold is the least energy that an electron has to bring for the parts at rest, with no barrier or resonance calculated, and a negative one means that the step gives out energy. Single points in PySCF, in a triple-zeta basis with diffuse functions (quadruple zeta for CCSD(T)), on ωB97X-D3(BJ) structures, with a shared spin–orbit shift and, unless the value is vertical, zero-point energy. A member may never have been made. Each ion has the lowest form that any start reached. Other isomers weren't searched for, and may lie lower. Thresholds of attachment aren't checked against measurements."], "members": [{"member": "e⁻ + SiHF → SiF + H⁻", "ωB97M-V": 2.42, "PBE0-D3(BJ)": 2.4, "r²SCAN-D4": 2.34, "B2GP-PLYP-D3(BJ)": 2.54, "CCSD(T)": 2.44}, {"member": "e⁻ + SiHFI → SiFI + H⁻", "ωB97M-V": 1.04, "PBE0-D3(BJ)": 1.43, "r²SCAN-D4": 1.48, "B2GP-PLYP-D3(BJ)": 1.43, "CCSD(T)": 1.22}, {"member": "e⁻ + SiHFI2 → SiFI2 + H⁻", "ωB97M-V": 2.98, "PBE0-D3(BJ)": 2.93, "r²SCAN-D4": 2.83, "B2GP-PLYP-D3(BJ)": 3.11, "CCSD(T)": 3.03}], "agreement": {"margin": 0.05, "all methods": {"on_each_member's_sign": {"agree": 3, "disagree": 0}, "on_each_pair's_order": {"agree": 3, "disagree": 0}}, "PBE0-D3(BJ) against ωB97M-V": {"on_each_member's_sign": {"agree": 3, "disagree": 0}, "on_each_pair's_order": {"agree": 3, "disagree": 0}, "mean_difference": 0.107, "mean_absolute_difference_as_percent_of_the_mean_size": 7.1, "mean_absolute_difference_in_changes_between_members_as_percent_of_their_mean_size": 22.7}, "r²SCAN-D4 against ωB97M-V": {"on_each_member's_sign": {"agree": 3, "disagree": 0}, "on_each_pair's_order": {"agree": 3, "disagree": 0}, "mean_difference": 0.07, "mean_absolute_difference_as_percent_of_the_mean_size": 10.4, "mean_absolute_difference_in_changes_between_members_as_percent_of_their_mean_size": 30.4}, "B2GP-PLYP-D3(BJ) against ωB97M-V": {"on_each_member's_sign": {"agree": 3, "disagree": 0}, "on_each_pair's_order": {"agree": 3, "disagree": 0}, "mean_difference": 0.213, "mean_absolute_difference_as_percent_of_the_mean_size": 9.9, "mean_absolute_difference_in_changes_between_members_as_percent_of_their_mean_size": 13.9}, "CCSD(T) against ωB97M-V": {"on_each_member's_sign": {"agree": 3, "disagree": 0}, "on_each_pair's_order": {"agree": 3, "disagree": 0}, "mean_difference": 0.0833, "mean_absolute_difference_as_percent_of_the_mean_size": 3.9, "mean_absolute_difference_in_changes_between_members_as_percent_of_their_mean_size": 8.2}}}, {"quantity": "the threshold at 0 K of dissociative ionisation, in eV", "methods_and_checks": ["A threshold is the least energy that an electron has to bring for the parts at rest, with no barrier or resonance calculated, and a negative one means that the step gives out energy. Single points in PySCF, in a triple-zeta basis with diffuse functions (quadruple zeta for CCSD(T)), on ωB97X-D3(BJ) structures, with a shared spin–orbit shift and, unless the value is vertical, zero-point energy. A member may never have been made. Each ion has the lowest form that any start reached. Other isomers weren't searched for, and may lie lower. The check that follows covers only the members that are marked as within it. On 16 measured thresholds of dissociative ionisation (of halomethanes, three hydrides and three carbonyls), ωB97M-V is off by a mean of 0.25 eV (2.1%), which passes the limit of 3% that was set beforehand, as do its trends."], "members": [{"member": "e⁻ + SiHF → SiF⁺ + H + 2 e⁻", "ωB97M-V": 10.34, "PBE0-D3(BJ)": 10.51, "r²SCAN-D4": 10.58, "B2GP-PLYP-D3(BJ)": 10.39, "CCSD(T)": 10.52}, {"member": "e⁻ + SiHFI → SiFI⁺ + H + 2 e⁻", "ωB97M-V": 11.27, "PBE0-D3(BJ)": 11.33, "r²SCAN-D4": 11.36, "B2GP-PLYP-D3(BJ)": 11.27, "CCSD(T)": 11.37}, {"member": "e⁻ + SiHFI2 → SiFI2⁺ + H + 2 e⁻", "ωB97M-V": 11.26, "PBE0-D3(BJ)": 11.16, "r²SCAN-D4": 11.18, "B2GP-PLYP-D3(BJ)": 11.13, "CCSD(T)": 11.26}], "agreement": {"margin": 0.05, "all methods": {"on_each_member's_sign": {"agree": 3, "disagree": 0}, "on_each_pair's_order": {"agree": 2, "disagree": 0, "too_close_to_tell": 1}}, "PBE0-D3(BJ) against ωB97M-V": {"on_each_member's_sign": {"agree": 3, "disagree": 0}, "on_each_pair's_order": {"agree": 2, "disagree": 0, "too_close_to_tell": 1}, "mean_difference": 0.0433, "mean_absolute_difference_as_percent_of_the_mean_size": 1.0, "mean_absolute_difference_in_changes_between_members_as_percent_of_their_mean_size": 29.0}, "r²SCAN-D4 against ωB97M-V": {"on_each_member's_sign": {"agree": 3, "disagree": 0}, "on_each_pair's_order": {"agree": 2, "disagree": 0, "too_close_to_tell": 1}, "mean_difference": 0.0833, "mean_absolute_difference_as_percent_of_the_mean_size": 1.2, "mean_absolute_difference_in_changes_between_members_as_percent_of_their_mean_size": 34.4}, "B2GP-PLYP-D3(BJ) against ωB97M-V": {"on_each_member's_sign": {"agree": 3, "disagree": 0}, "on_each_pair's_order": {"agree": 2, "disagree": 0, "too_close_to_tell": 1}, "mean_difference": -0.0267, "mean_absolute_difference_as_percent_of_the_mean_size": 0.5, "mean_absolute_difference_in_changes_between_members_as_percent_of_their_mean_size": 19.4}, "CCSD(T) against ωB97M-V": {"on_each_member's_sign": {"agree": 3, "disagree": 0}, "on_each_pair's_order": {"agree": 2, "disagree": 0, "too_close_to_tell": 1}, "mean_difference": 0.0933, "mean_absolute_difference_as_percent_of_the_mean_size": 0.9, "mean_absolute_difference_in_changes_between_members_as_percent_of_their_mean_size": 19.4}}}, {"quantity": "the threshold at 0 K of dissociative attachment, with the electron on what remains, in eV", "methods_and_checks": ["A threshold is the least energy that an electron has to bring for the parts at rest, with no barrier or resonance calculated, and a negative one means that the step gives out energy. Single points in PySCF, in a triple-zeta basis with diffuse functions (quadruple zeta for CCSD(T)), on ωB97X-D3(BJ) structures, with a shared spin–orbit shift and, unless the value is vertical, zero-point energy. A member may never have been made. Each ion has the lowest form that any start reached. Other isomers weren't searched for, and may lie lower. Thresholds of attachment aren't checked against measurements."], "members": [{"member": "e⁻ + SiHF → SiF⁻ + H", "ωB97M-V": 2.44, "PBE0-D3(BJ)": 2.03, "r²SCAN-D4": 1.99, "B2GP-PLYP-D3(BJ)": 2.28, "CCSD(T)": 2.33}, {"member": "e⁻ + SiHFI → SiFI⁻ + H", "ωB97M-V": 0.72, "PBE0-D3(BJ)": 0.73, "r²SCAN-D4": 0.83, "B2GP-PLYP-D3(BJ)": 0.8, "CCSD(T)": 0.79}, {"member": "e⁻ + SiHFI2 → SiFI2⁻ + H", "ωB97M-V": 0.51, "PBE0-D3(BJ)": 0.52, "r²SCAN-D4": 0.6, "B2GP-PLYP-D3(BJ)": 0.59, "CCSD(T)": 0.64}], "agreement": {"margin": 0.05, "all methods": {"on_each_member's_sign": {"agree": 3, "disagree": 0}, "on_each_pair's_order": {"agree": 3, "disagree": 0}}, "PBE0-D3(BJ) against ωB97M-V": {"on_each_member's_sign": {"agree": 3, "disagree": 0}, "on_each_pair's_order": {"agree": 3, "disagree": 0}, "mean_difference": -0.13, "mean_absolute_difference_as_percent_of_the_mean_size": 11.7, "mean_absolute_difference_in_changes_between_members_as_percent_of_their_mean_size": 21.8}, "r²SCAN-D4 against ωB97M-V": {"on_each_member's_sign": {"agree": 3, "disagree": 0}, "on_each_pair's_order": {"agree": 3, "disagree": 0}, "mean_difference": -0.0833, "mean_absolute_difference_as_percent_of_the_mean_size": 17.7, "mean_absolute_difference_in_changes_between_members_as_percent_of_their_mean_size": 29.0}, "B2GP-PLYP-D3(BJ) against ωB97M-V": {"on_each_member's_sign": {"agree": 3, "disagree": 0}, "on_each_pair's_order": {"agree": 3, "disagree": 0}, "mean_difference": 0.0, "mean_absolute_difference_as_percent_of_the_mean_size": 8.7, "mean_absolute_difference_in_changes_between_members_as_percent_of_their_mean_size": 12.4}, "CCSD(T) against ωB97M-V": {"on_each_member's_sign": {"agree": 3, "disagree": 0}, "on_each_pair's_order": {"agree": 3, "disagree": 0}, "mean_difference": 0.03, "mean_absolute_difference_as_percent_of_the_mean_size": 8.4, "mean_absolute_difference_in_changes_between_members_as_percent_of_their_mean_size": 12.4}}}]}